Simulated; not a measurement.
{"formula": "NaBiTe2", "space_group": "R-3m", "property": "band gap", "method": {"name": "HSE06, without phonons or spin–orbit coupling, but for the values that name the coupling", "program": "dft", "known_error": "In our tests on 56 compounds of Tl, Pb or Bi, HSE06 without spin–orbit coupling missed the measured gap by 0.5 eV on average, and was usually too wide."}, "notes": ["HSE06's band edges were sought on its k-mesh, at points where the ground state's bands lie at or near their edges, and where its own levels pointed to a narrower gap. So a place that symmetry doesn't fix is usually taken from those bands, and is only rough.", "The change that spin–orbit coupling makes to the gap is from HSE06 made self-consistent with it.", "The gap with the coupling is the one to compare with measurement.", "In our tests on 16 gaps under 4 eV, HSE06 with the coupling was 0.2 eV narrower than measured on average, and it can be 1 eV narrower in an ionic crystal.", "Coordinates of k are in the reciprocal axes of the conventional cell."], "structure": {"cell": {"a": 4.455, "c": 22.524}, "sites": [["Na", "3a", 0, 0, 0], ["Bi", "3b", 0, 0, 0.5], ["Te", "6c", 0, 0, 0.2468]], "relaxed_in": "r²SCAN+rVV10", "starting_structure": "a calculated one from the Materials Project"}, "values": {"band_gap_eV": 1.59, "gap_type": "indirect", "valence_top_at": "near k = (0.14, 0, 0.71)", "conduction_bottom_at": "zone-boundary point k = (0, 0, 1.5)", "least_direct_gap_eV": 1.85, "least_direct_gap_at": "zone-boundary point k = (0, 0, 1.5)", "band_gap_with_spin_orbit_eV": 0.76, "least_direct_gap_with_spin_orbit_eV": 0.85}, "ground_state": {"method": "r²SCAN+rVV10", "program": "dft", "energy_above_hull_meV_per_atom": 0, "band_gap_eV": 1.41, "band_gap_with_spin_orbit_eV": 0.64, "magnetic_order": "none"}, "run_times": {"this_property": ["HSE06 single point with band energies, 2 runs (4 atoms): 7 s (32 k-points, bands at 2 k-points) and 10 s (108 k-points, bands at 4 k-points) on 16 vCPUs.", "HSE06+SOC single point with band energies (4 atoms, 32 k-points, bands at 2 k-points): 23 s on 16 vCPUs (AMD EPYC).", "Together these used 11 vCPU-minutes."]}}